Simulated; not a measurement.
{"formula": "CsLiThO3", "space_group": "Cmcm", "property": "Bader charges", "method": {"name": "r²SCAN, with Bader's analysis of the density", "program": "our DFT code", "known_error": "In our tests on over 100 crystals, our DFT code's and VASP's mean charges of an element differed by 0.01 e in the median, and by about 0.3 e at most, in perchlorates, where our DFT code's match a calculation with all the electrons."}, "notes": ["A Bader charge is not an oxidation state: in a salt it's usually smaller, and in an alloy it also counts how the atoms share the space.", "Our own script averages the atoms' charges, and gives any maximum of the density on a bond between two like atoms of a non-metal or metalloid to those atoms.", "The values leave out spin–orbit coupling.", "The remaining notes are on the crystal's structure and ground state.", "The gap in r²SCAN is typically 20 to 30% too narrow, by our tests.", "With spin–orbit coupling a gap in r²SCAN is usually too narrow, so it needn't be nearer the real one than the gap without."], "structure": {"cell": {"a": 3.695, "b": 13.093, "c": 9.238}, "sites": [["Cs", "4c", 0, 0.2646, 0.25], ["Li", "4c", 0, 0.5454, 0.25], ["Th", "4a", 0, 0, 0], ["O", "4c", 0, 0.9693, 0.25], ["O", "8f", 0, 0.399, 0.5577]], "relaxed_in": "r²SCAN", "starting_structure": "a calculated one from the Alexandria database"}, "values": {"mean_charges_e": {"Cs": 0.83, "Li": 0.88, "Th": 2.64, "O": -1.45}, "mean_basin_volumes_Å3": {"Cs": 35.3, "Li": 3.0, "Th": 19.1, "O": 18.1}}, "ground_state": {"method": "r²SCAN", "program": "our DFT code", "energy_above_hull_meV_per_atom": 10, "magnetic_order": "none"}, "run_times": {"this_property": ["Our DFT code, r²SCAN single point with Bader charges (12 atoms, 160 k-points): 43 s on 4 vCPUs (Intel Xeon)."]}}